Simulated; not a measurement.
{"formula": "CeOsGe3", "space_group": "I4mm", "property": "magnetic ground state among collinear orders", "method": {"name": "r²SCAN", "program": "dft", "known_error": "On compounds of Ce, Yb and the actinides in our tests, it told rightly whether a magnet has a net moment or is an antiferromagnet in 29 of 41, and gave moments to 30 of 43 that have no magnetic order. Its competing phases and elements may have used any of our builds. Put on one zero, their energies agreed within 0.13 meV per atom in nine of ten, but about one magnetic run in fifty ended in another state."}, "notes": ["The moments are spins alone, and a site's is that within a sphere whose radius is about 0.4 of its atom's shortest bond.", "The values with spin–orbit coupling rest on a further run, with no atom moved and the spins started along c. All the others leave it out. A small change in Ce's spin doesn't show that the coupling matters little.", "r²SCAN leaves the 4f electron of trivalent Ce at the Fermi level, which can make an insulator a metal. A partly filled 4f shell has several states in r²SCAN, and a calculation can end in one that is up to 0.1 eV per atom above the lowest.", "r²SCAN can give a metal moments that are too large, or that the real one lacks, and can choose the wrong order.", "The moment on Ce is the spin alone, without the orbital moment, which opposes the spin and is usually larger."], "caution": "Some of these results are doubtful; see the notes after them.", "structure": {"cell": {"a": 4.41, "c": 10.154}, "sites": [["Ce", "2a", 0, 0, 0], ["Os", "2a", 0, 0, 0.3376], ["Ge", "2a", 0, 0, 0.5703], ["Ge", "4b", 0, 0.5, 0.2356]], "relaxed_in": "r²SCAN", "starting_structure": "a calculated one, made by putting other elements into a structure from the Materials Project or the Crystallography Open Database and relaxing it with the learned potential PET-OMat"}, "values": {"magnetic_order": "antiferromagnetic", "kind_of_order_is_decided_in_this_method": true, "net_moment_μB_per_formula_unit": 0.0, "site_moments_μB": {"Ce": [0.92, -0.92]}, "with_spin_orbit": {"sizes_of_spin_moments_μB": {"Ce": 0.89}}, "without_it_on_the_same_k_points": {"sizes_of_spin_moments_μB": {"Ce": 0.92}}, "list_of_orders": [{"order": "spins opposed in none of the Ce–Ce pairs at 4.41 Å and all at 5.97 Å", "energy_meV_per_magnetic_atom": -2.4}, {"order": "spins opposed in all of the Ce–Ce pairs at 4.41 Å and half at 5.97 Å", "energy_meV_per_magnetic_atom": -0.3}, {"order": "parallel spins", "energy_meV_per_magnetic_atom": 0}, {"order": "the ground state's order (spins opposed in half of the Ce–Ce pairs at 4.41 Å and half at 5.97 Å)", "energy_meV_per_magnetic_atom": 1.1}]}, "ground_state": {"method": "r²SCAN", "program": "dft", "energy_above_hull_meV_per_atom": 0}, "notes_on_the_results": {"notes": ["By their coarse meshes of k-points, the list's energies can be several meV off.", "Spins are opposed in half of the Ce–Ce pairs at 4.41 Å and in half at 5.96 Å. The spins form alternating (101) layers, 4.0 Å apart.", "This is the lowest state found from five collinear starts. The list's distances and energies, per Ce, are from rougher runs with fewer k-points, on the structure relaxed from parallel spins. With the two compared states relaxed and with the full k-points, this state lies 6.8 meV per Ce below parallel spins. The order that is lowest in the list ends 4.2 meV per Ce above this one. The list leaves out the state without moments, which lies at +172."]}}